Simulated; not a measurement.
{"formula": "VNi5Zn2", "space_group": "I4/mmm", "property": "magnetic ground state among collinear orders", "method": {"name": "r²SCAN", "program": "dft", "known_error": "On metals of V to Ni other than oxides and halides in our tests, it told rightly whether a magnet has a net moment or is an antiferromagnet in 82 of 96, made strong magnets' net moments 14% too large on average, and gave moments to 13 of 22 that have no magnetic order. Its competing phases and elements may have used any of our builds. Put on one zero, their energies agreed within 0.13 meV per atom in nine of ten, but about one magnetic run in fifty ended in another state."}, "structure": {"cell": {"a": 3.601, "c": 13.844}, "sites": [["V", "2a", 0, 0, 0], ["Ni", "2b", 0, 0, 0.5], ["Ni", "8g", 0, 0.5, 0.1208], ["Zn", "4e", 0, 0, 0.2528]], "relaxed_in": "r²SCAN", "starting_structure": "a calculated one from the Alexandria database"}, "values": {"magnetic_order": "none", "kind_of_order_is_decided_in_this_method": true, "net_moment_μB_per_formula_unit": 0.0}, "ground_state": {"method": "r²SCAN", "program": "dft", "energy_above_hull_meV_per_atom": 4}, "notes_on_the_results": {"notes": ["No lower state came from starting with parallel or opposed spins."]}}